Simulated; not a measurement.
{"formula": "FeCrO2F2", "space_group": "Pmm2", "property": "relaxed structure and formation energy", "method": {"name": "r²SCAN+U+rVV10 (U = 2.5 eV on Fe and 1 eV on Cr)", "program": "dft", "known_error": "On oxides and halides with a U in our tests, it missed measured formation enthalpies by 0.03 eV per atom and volumes by 2% on average; but in 131 F-rich crystals, r²SCAN+rVV10, mostly without a U, made every volume smaller than the measured one, by 6% on average. Its competing phases and elements may have used one too. Put on one zero, their energies agreed within 0.13 meV per atom in nine of ten, but about one magnetic run in fifty ended in another state."}, "notes": ["The hull is built from a list of measured and predicted phases of these elements, in the same method. Most of those were relaxed by a learned potential and then loosely by DFT, which in a few left the potential's cell as it was.", "The energies of the metals with a U, and of O₂, F₂ and Cl₂, each have a shift that is fitted to measured formation enthalpies.", "In our tests on fluorides of Cr and Co, the method favoured the metal's higher valence by about 0.2 eV per metal atom, which bears on the energy above the hull.", "A label such as O1 counts that element's sites, in the structure's order.", "The formation energy is relative to Fe's fitted energy, Cr's fitted energy, O₂'s fitted energy and F₂'s fitted energy.", "Our list of phases has no other structure of this formula, so none was compared.", "Its gap is called direct or indirect in the zone of the magnetic cell, which is twice as large as the crystal's primitive cell and folds its bands.", "In our tests on oxides, the gap in r²SCAN with a U missed measured ones by 0.5 eV on average, and was about as often too wide as too narrow.", "r²SCAN+U+rVV10 can choose the wrong magnetic order, or give one to a crystal that really has none."], "structure": {"cell": {"a": 3.029, "b": 3.865, "c": 5.572}, "sites": [["Fe", "1a", 0, 0, 0], ["Cr", "1d", 0.5, 0.5, 0.3198], ["O", "1b", 0, 0.5, 0.0843], ["O", "1c", 0.5, 0, 0.2503], ["F", "1b", 0, 0.5, 0.5402], ["F", "1c", 0.5, 0, 0.7777]], "relaxed_in": "r²SCAN+U+rVV10 (U = 2.5 eV on Fe and 1 eV on Cr)", "before_relaxation": {"source": "a calculated one from the Open Quantum Materials Database", "space_group": "Pmm2", "cell": {"a": 3.043, "b": 3.882, "c": 5.503}, "sites": [["Fe", "1a", 0, 0, 0], ["Cr", "1d", 0.5, 0.5, 0.3298], ["O", "1b", 0, 0.5, 0.0871], ["O", "1c", 0.5, 0, 0.2515], ["F", "1b", 0, 0.5, 0.5569], ["F", "1c", 0.5, 0, 0.7749]]}}, "values": {"formation_energy_eV_per_atom": -2.34, "energy_above_hull_meV_per_atom": 64, "band_gap_eV": 2.0, "gap_is_direct": true, "least_direct_gap_eV": 2.0, "density_g_per_cm3": 4.53, "volume_Å3_per_atom": 10.87, "magnetic_order": "antiferromagnetic", "kind_of_order_is_decided_in_this_method": true, "net_moment_μB_per_formula_unit": 0.0, "dimensions_of_bonding": 2, "is_polar": true, "nearest_neighbours_Å": {"Cr–F": 1.95, "Fe–F": 1.96, "Cr–O": 1.97, "Fe–O": 1.99}, "neighbours": {"Fe": "2 F at 1.96 Å and 4 O (2 at 1.99 and 2 at 2.06 Å) [FeF₂O₄ octahedron, angles 81 to 101°]", "Cr": "2 F at 1.95 Å and 4 O (2 at 1.97 and 2 at 2.00 Å) [CrF₂O₄ octahedron, angles 80 to 102°]", "O1": "2 Fe at 1.99 Å and 2 Cr at 2.00 Å", "O2": "2 Cr at 1.97 Å and 2 Fe at 2.06 Å", "F1": "2 Cr at 1.95 Å (102° apart)", "F2": "2 Fe at 1.96 Å (101° apart)"}, "shortest_distances_of_other_pairs_Å": {"Fe–Fe": 3.03, "Cr–Cr": 3.03, "Fe–Cr": 3.03}, "lowest_mixture_of_other_formulas": [{"formula": "FeF3", "space_group": "R-3c", "share_of_atoms": 0.444, "formation_energy_eV_per_atom": -2.635}, {"formula": "Cr2O3", "space_group": "R-3c", "share_of_atoms": 0.417, "formation_energy_eV_per_atom": -2.386, "structure_is_from": "the Materials Project"}, {"formula": "Fe2O3", "space_group": "R-3c", "share_of_atoms": 0.139, "formation_energy_eV_per_atom": -1.715, "structure_is_from": "the Materials Project"}], "energy_above_that_mixture_meV_per_atom": 64}, "notes_on_the_results": {"notes": ["DFT reaches this structure both by itself and after a learned potential has taken the relaxation's first steps. No distortion of lower symmetry was looked for, except any that an order of spins or orbitals brings, so the crystal may be unstable against one.", "Through its 4 O and 2 F, Fe shares edges with 2 Fe and 4 Cr, and corners with 2 Fe (Fe–O–Fe 153°). Through its 4 O and 2 F, Cr shares edges with 4 Fe and 2 Cr, and corners with 2 Cr (Cr–O–Cr 157°).", "The strongest bonds, judged by their lengths, form layers, and the shortest contact between those is F–F at 2.79 Å.", "Occupations of the d shells' natural orbitals, out of 1 for each spin, with U = 1 eV on Cr and 2.5 eV on Fe: Fe, majority 1.00 × 3, 0.99 × 2 and minority 0.27, 0.25, 0.10, 0.07 × 2; Cr, majority 0.98 × 3, 0.30, 0.27 and minority 0.24, 0.21, 0.09, 0.08 × 2."]}, "run_times": {"relaxation_and_ground_state": ["The learned potential PET-OMat, first guess at the structure, which DFT may not use (6 atoms): 9 s on 4 vCPUs (AMD EPYC).", "r²SCAN+U+rVV10 single point, 20 runs: from 7 s (6 atoms, 120 k-points, light settings) to 22 s (24 atoms, 36 k-points, spin-polarised, light settings) on 4 vCPUs (AMD EPYC), summing to 4.2 min.", "r²SCAN+U+rVV10 relaxation, 3 runs (6 atoms, spin-polarised): from 13 s (120 k-points, 2 steps) to 24 s (120 k-points, 10 steps) on 4 vCPUs (AMD EPYC), summing to 53 s.", "r²SCAN+U+rVV10 relaxation, 3 runs (spin-polarised): from 10 s (6 atoms, 560 k-points, 2 steps) to 15 s (12 atoms, 300 k-points, 2 steps) on 16 vCPUs (AMD EPYC), summing to 40 s.", "r²SCAN+U+rVV10 single point with band energies, 2 runs (12 atoms, 300 k-points, spin-polarised): 15 s (bands at 31 k-points) and 25 s (bands at 146 k-points) on 16 vCPUs (AMD EPYC).", "Together these used 42 vCPU-minutes."]}}